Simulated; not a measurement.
{"formula": "As2Te3", "space_group": "C2/m", "property": "vacancy", "of": {"defect": "As vacancy", "site": ["As", "4i", 0.1179, 0, 0.4386], "charge": 0}, "method": {"name": "r²SCAN+rVV10 supercell, relaxed in a fixed cell", "program": "dft", "known_error": "In 25 pure metals the vacancy's energy was 0.3 eV from the measured one on average and up to 1.1 eV off, and five vacancies other than O's in compounds with a gap were 0.2 to 1.1 eV too low; no alloy or metallic compound was checked, and of magnetic compounds only two oxides, whose O vacancies were 0.3 and 0.9 eV too high."}, "notes": ["It is in a supercell of 60 atoms that repeats every 12.1 Å.", "In the compound the chemical potential of As is at most its element's, and wherever it is lower, the vacancy costs less by as much.", "This functional tends to spread holes that may really be localised, with a distortion and a deep level, and no starting structure was made to localise one.", "Only the neutral defect was calculated, though in a crystal with a gap a charged one may cost less.", "An element's sites are numbered in the order in which the structure lists them.", "The values leave out spin–orbit coupling.", "The remaining notes are on the crystal's structure and ground state.", "Without spin–orbit coupling, a narrow gap in r²SCAN+rVV10 of a compound of Sb, Te, Hg or Tl can be too wide as well as too narrow.", "With spin–orbit coupling a gap in r²SCAN+rVV10 is usually too narrow, so it needn't be nearer the real one than the gap without."], "values": {"formation_energy_with_its_atom_put_in_its_element_eV": 1.3, "the_same_with_no_atom_moved_eV": 1.94, "element_as": "grey As (space group R-3m)", "change_of_net_moment_muB": null}, "structure": {"cell": {"a": 14.624, "b": 4.022, "c": 9.994, "beta": 94.77}, "sites": [["As", "4i", 0.1179, 0, 0.4386], ["As", "4i", 0.295, 0, 0.8586], ["Te", "4i", 0.1284, 0, 0.9681], ["Te", "4i", 0.2787, 0, 0.336], ["Te", "4i", 0.465, 0, 0.712]], "relaxed_in": "r²SCAN+rVV10", "starting_structure": "a measured one from the Crystallography Open Database"}, "ground_state": {"method": "r²SCAN+rVV10", "program": "dft", "energy_above_hull_meV_per_atom": 0, "magnetic_order": "none"}, "notes_on_the_results": {"notes": ["Of the sites that DFT relaxed, the cheapest is As1.", "Relaxing moves the nearest atoms: 3 Te by between 0.79 Å inwards and 0.31 Å outwards. The only distance that shortens by 0.4 Å or more, to under 3.6 Å, is Te–Te, from 4.08 to 2.78 Å.", "It has no moment in this cell, where both spins share an odd number of electrons equally, though a lone vacancy would have at least one unpaired. The crystal's gap in r²SCAN+rVV10 is 0.53 eV, and the vacancy leaves 1.0 holes in the valence band or near it. Its filled levels lie in the valence band or near it, so any electrons that it frees lie that low, which doesn't rule out a deep donor. Electrons or holes crowd the band of so small a cell, and an estimate of that, 0.04 eV, has been taken off the energy.", "A learned potential (PET-OMat) gave DFT its first guesses. It also pushed the atoms around this vacancy to look for other minima, and the lowest that it reached in that way led DFT to the form that counts. Such a search can miss a still lower one. Also relaxed: As1 from its first guess, 0.32 eV higher (its largest move is Te's 0.49 Å); As2, 0.51 eV higher (its largest move is Te's 0.20 Å)."]}, "run_times": {"this_property": ["The learned potential PET-OMat, relaxations of a supercell with a vacancy (59 atoms, 2 defect positions): 41 s on 16 vCPUs (AMD EPYC).", "r²SCAN+rVV10 relaxation in a fixed cell, 3 runs (59 atoms, 9 k-points): from 85 s (7 steps) to 1.9 min (11 steps) on 16 vCPUs, summing to 5.0 min.", "r²SCAN+rVV10 relaxation in a fixed cell, 2 runs (9 k-points): 6 s (60 atoms, 6 steps) and 7 s (59 atoms, 9 steps) on one H100 GPU.", "r²SCAN+rVV10 single point, 8 runs (59 atoms): from 73 s to 5.5 min (both of those: 9 k-points, spin-polarised) on 16 vCPUs, summing to 17 min.", "r²SCAN+rVV10 single point, 2 runs: 6 s (60 atoms, 3×3×3 k-mesh) and 6 s (59 atoms, 9 k-points, spin-polarised) on one H100 GPU.", "r²SCAN+rVV10 single point, 4 runs: from 26 s (10 atoms, 54 k-points) to 7.4 min (59 atoms, 9 k-points) on 4 vCPUs, summing to 12 min.", "Together these used 6.9 vCPU-hours and 23 s of an H100.", "Its runs, timed or not, include those on the perfect crystal, but not any shared ones behind its element's energy."]}}